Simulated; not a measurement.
{"formula": "BaAl2Sb2O7", "space_group": "R32", "property": "point defect", "of": {"defect": "Ba on Sb's site"}, "method": {"name": "r²SCAN supercell at one k-point, searched from several starting structures in PBEsol, corrected for its size, and set against HSE06's band edges", "program": "VASP 6.6.1, with our DFT code for the band edges and the permittivity, and pydefect 0.10.1 for the correction", "known_error": "This sort of defect wasn't checked systematically, but donors' levels deeper than 0.1 eV were 0.4 eV from measured ones on average, and anion vacancies' 0.6 eV; formation energies were 0.5 eV off for Schottky and Frenkel pairs, nearly all in halides, and a like calculation of neutral oxygen vacancies was 0.8 eV off."}, "notes": ["Charges from +3 to −1 were calculated, in a supercell of 48 atoms whose images lie 10.2 Å apart. There, at one mean-value k-point, away from Γ, VASP relaxed 15 defect structures with PBEsol, and then, with r²SCAN, the best at each charge that the defect held. A relaxation stops, often at its first step in the second functional, once it is predicted to gain under 4 meV more in the first or 8 meV in the second, and that gain is counted. One that runs out of steps may have up to 50 meV left. The size correction (after Kumagai and Oba) uses a static permittivity of 6.3 to 9.1 by axis.", "Only the nearest neighbours are listed, so longer bonds may be left out.", "The remaining notes are on the crystal's structure and ground state.", "The gap in r²SCAN is typically 20 to 30% too narrow, by our tests."], "caution": "Some of these results are doubtful; see the notes after them.", "structure": {"cell": {"a": 5.461, "c": 24.014}, "sites": [["Ba", "3a", 0, 0, 0], ["Al", "6c", 0, 0, 0.4286], ["Sb", "6c", 0, 0, 0.2205], ["O", "3b", 0, 0, 0.5], ["O", "18f", -0.0001, 0.5899, 0.0691]], "relaxed_in": "r²SCAN", "starting_structure": "a calculated one from the Materials Project"}, "values": {"stable_charges": null, "transition_levels": null}, "ground_state": {"method": "r²SCAN", "program": "our DFT code", "energy_above_hull_meV_per_atom": 2, "magnetic_order": "none"}, "notes_on_the_results": {"notes": ["The band edges are HSE06's, by our DFT code, 4.4 eV apart. Aligned by the mean electrostatic potential, HSE06's valence-band top lies 0.46 eV below r²SCAN's, and its conduction-band bottom 0.22 eV above r²SCAN's, whose gap is 3.76 eV with the supercell's settings. These values leave out spin–orbit coupling, which hardly changes the ground state's gap. Unless it is said below, a deep level stays put while those edges move, so its depth changes by that edge's shift.", "The defect's levels aren't settled, since at a charge of +3 and +2 the whole cell rearranged. Started from the same rearrangement, the perfect supercell gains nothing that matters in PBEsol, so the rearrangement is the defect's own, and reaches too far for this cell.", "The study goes on without counting those runs of the defect, so none of the numbers below is settled. As the Fermi level rises through the gap, the defect's charge goes from 0 to −1. (0/−1) lies 1.67 eV above the valence-band top and 2.77 eV below the conduction-band bottom: its hole traps itself on a single O (one with 1 Al and 3 Ba neighbours). That comes from the closed shell's own orbital, counted from the band edge, which avoids the self-interaction that spreads such a carrier. This level moves with that edge, so HSE06's shift is no part of its depth. A missing state could only deepen the acceptor level.", "At a charge of −1, it has 6 O at 2.55 to 2.96 Å, where Sb had 3 O at 1.96 Å, and lies 0.5 Å off the site. At a charge of 0 the defect has the trapped hole. 81% of its orbital is on one O, with 6% on another O nearby. The first O's bond to Al, of 1.71 Å, lengthens by 0.06 Å, and its 3 bonds to Ba, of 2.56 to 2.83 Å, lengthen by between 0.12 and 0.32 Å.", "Formation energy, not settled: 3.19 eV with the Fermi level in mid-gap (3.74 eV at the valence-band top and 0.97 eV at the conduction-band bottom), under the conditions of growth that favour the defect most, with chemical potentials, counted from the elements at 0 K, of −4.16 eV for Ba and 0.00 eV for Sb, in equilibrium with elemental Sb, solid BaAl₂O₄ from the Materials Project, solid Ba₂Sb₂O₅ from the Materials Project and solid BaAl₄Sb₂O₁₂ from the Materials Project. These energies put the crystal 2 meV per atom above its competing phases of other formulas, which is within the functional's error, so it is taken as level with them, which narrows the chemical potentials' range or fixes them.", "At a charge of 0 the defect can capture an electron from the conduction-band bottom, which frees 2.77 eV. Its luminescence isn't settled, since its levels aren't, so these numbers are only for information. The atoms then move, by 5.5 amu^½ Å in mass-weighted distance, and give 1.21 eV to phonons, so the emission peaks at 1.57 eV. Of that relaxation, 0.38 eV is the correction for the cell's size, mostly for the ions' polarisation beyond it. The motion and its forces are only those within the cell. By the forces that set off that motion, the phonons' mean energy is 51 meV, and so the Huang–Rhys factor is 24. That makes the band 0.58 eV wide at half its height in the cold, and 0.67 eV at 300 K. The two states' parabolas cross 0.51 eV up, which is the classical barrier to capture without light. Any error in HSE06's gap passes into these energies.", "At a charge of +3, +2 and +1 at least one starting structure didn't settle, or rearranged the whole cell, and is left out.", "These further numbers aren't settled. States at a charge of +3 and +2 aren't counted, since the whole cell rearranged. If they are counted, then by r²SCAN's own states, at +3, +2, +1, 0 and −1, without the trapped one, (+3/0) lies 0.89 eV above the valence-band top, and the uncounted state at a charge of +2 misses being stable by 0.94 eV."]}, "run_times": {"this_property": ["Our DFT code, r²SCAN single point (12 atoms, 49 k-points): 8 s on 4 vCPUs (AMD EPYC).", "Our DFT code, HSE06 single point with band energies (12 atoms, 36 k-points, bands at 2 k-points): 34 s on 16 vCPUs (AMD EPYC).", "Our DFT code, r²SCAN single point with band energies (12 atoms, 108 k-points, bands at 4 k-points): 12 s on 4 vCPUs (AMD EPYC).", "Our DFT code, r²SCAN DFPT Γ-point phonons, permittivity and Born charges with their ground state (12 atoms, 49 k-points, further k-points of its own for the field's response): 14 s on 16 vCPUs (AMD EPYC).", "pydefect, finite-size charge corrections, 26 runs: 2 to 4 s each on 4 vCPUs, summing to 69 s.", "Its runs, timed or not, include those on the perfect crystal, and any on an element, but not those behind its hull of competing phases."]}}